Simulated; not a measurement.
{"material": "amorphous Al₁O₀.₃₃N₀.₇₈ on GaN", "family": "amorphous insulators on GaN and silicon carbide", "design": {"channel": "GaN", "host": "Al", "guest": null, "share": 0.4, "nitrogen": 0.7}, "what": "one cell of amorphous Al₁O₀.₃₃N₀.₇₈", "formula": "Al64N50O21", "method": "Quenched from the melt with the learned potential PET-MAD, which also gave the vibrations, and relaxed with its cell in r²SCAN (our DFT code). The gap with vibrations is from one snapshot, so its difference from the gap at rest is noisy. A gap is at Γ. It passes over one filled level for every 20 anions, and up to as many empty ones that are spread over fewer than ten atoms. Our DFT code is version 0.2.0, and VASP is version 6.6.1, in our patched build r10. PET-MAD gives forces in two ways, as the gradient of its energy and by a quicker direct prediction, which needn't agree with it. This cell was quenched with the gradient, and the glasses in the method's own check against measurements with the direct forces. The optical permittivity is from r²SCAN in VASP.", "check_against_measurements": {"summary": "Barriers for holes were compared with 18 photoemission values from three groups, mostly of simple oxides on GaN. A change of insulator within one group's values was 0.63 eV off, against 1.03 eV for predicting no change, but among the metal oxides alone it was hardly better than predicting no change. Barriers for electrons failed the same check (1.6 eV off, no better than no change), and oxynitrides, the interface's own dipole and the other properties are unchecked.", "properties": {"barrier for holes": {"bar": "missed, with an error in a change of 0.63 eV, where 0.5 was allowed and predicting no change gives 1.03", "least_change_taken_as_resolved": "0.65 eV"}}, "failed": {"barrier for electrons": "an error in a change of 1.63 eV, against a bar of 0.50 and 1.60 for predicting no change"}}, "known_limit": "Against 12 measured cases on GaN and SiC, ten of this method's conduction edges were within about 0.8 eV, as often high as low. MgO's was about 3 eV too low, and that of an oxide of Al and Ti 1.5 eV too high. So a change in the barrier for electrons between insulators was no better than predicting none.", "caveats": ["By our own rule, a cell is partly crystallised if its cations' strongest Bragg peak is over half a perfect crystal's. Glassy ones have 0.15 to 0.4 of it, and some lie between.", "The hybrid's gaps of these glasses can miss those of real films by about 2 eV either way. Silica's is 9.9 eV against a measured 8.9 (Afanas'ev and Stesmans, 2000), and MgO's barriers on GaN are 2.3 eV for holes and 0.1 for electrons, against a measured 1.2 and 2.8 (Supardan and colleagues, 2019)."], "quench_ps": 13.8, "partly_crystallised": false, "density_g_cm3": 3.095, "optical_permittivity_zz": 3.993, "gap_ev": {"r2scan": 2.835, "hse06": 3.615, "dielectric_dependent_pbe0": 4.352, "dielectric_dependent_pbe0_with_vibrations": 4.161}, "cations": {"Al": {"anions_around": 4.109, "median_bond_angstrom": 1.881}}, "largest_force_left_ev_angstrom": 0.04, "structure_from_learned_potential": {"lattice_angstrom": [[11.41, 0.0, 0.0], [0.0, 11.41, 0.0], [0.0, 0.0, 11.41]], "sites_fractional": [["Al", 0.8484, 0.1438, 0.4211], ["Al", 0.8255, 0.5576, 0.184], ["Al", 0.1767, 0.6316, 0.1099], ["N", 0.8287, 0.8277, 0.3918], ["Al", 0.8489, 0.8057, 0.7399], ["Al", 0.9816, 0.6608, 0.6017], ["Al", 0.307, 0.9994, 0.2957], ["Al", 0.6784, 0.6648, 0.9572], ["O", 0.8275, 0.2975, 0.0492], ["N", 0.0619, 0.3223, 0.1127], ["Al", 0.0699, 0.8855, 0.7311], ["Al", 0.3216, 0.4413, 0.041], ["Al", 0.1113, 0.5695, 0.3898], ["N", 0.3416, 0.5968, 0.0982], ["N", 0.7637, 0.4298, 0.7264], ["Al", 0.8462, 0.4611, 0.4205], ["Al", 0.0552, 0.783, 0.2486], ["N", 0.5406, 0.5814, 0.9017], ["Al", 0.6305, 0.0755, 0.9536], ["Al", 0.8986, 0.0222, 0.1806], ["N", 0.8582, 0.1671, 0.2572], ["O", 0.965, 0.8054, 0.969], ["N", 0.8503, 0.4188, 0.2614], ["N", 0.3697, 0.4828, 0.6963], ["O", 0.6047, 0.4601, 0.1236], ["Al", 0.481, 0.6021, 0.7531], ["Al", 0.4497, 0.364, 0.6038], ["N", 0.4599, 0.7875, 0.7492], ["O", 0.9898, 0.1756, 0.8708], ["N", 0.7759, 0.1922, 0.7198], ["Al", 0.1427, 0.6022, 0.8419], ["Al", 0.3329, 0.3666, 0.8172], ["N", 0.4929, 0.2737, 0.7297], ["Al", 0.5696, 0.5407, 0.4738], ["O", 0.1791, 0.5593, 0.2506], ["N", 0.9443, 0.6792, 0.1926], ["N", 0.5696, 0.6169, 0.6219], ["Al", 0.558, 0.1098, 0.2331], ["Al", 0.0614, 0.2905, 0.7911], ["N", 0.1081, 0.578, 0.6832], ["N", 0.9889, 0.0745, 0.4717], ["N", 0.0731, 0.5914, 0.9953], ["Al", 0.9738, 0.3099, 0.2542], ["Al", 0.2468, 0.0401, 0.5769], ["O", 0.1227, 0.7304, 0.3818], ["Al", 0.9622, 0.2199, 0.0239], ["Al", 0.907, 0.925, 0.5057], ["O", 0.9726, 0.391, 0.8848], ["O", 0.1605, 0.9906, 0.9537], ["Al", 0.5585, 0.4327, 0.9785], ["Al", 0.7257, 0.5628, 0.6434], ["N", 0.5367, 0.1408, 0.0746], ["N", 0.486, 0.5298, 0.3281], ["N", 0.3553, 0.8281, 0.2903], ["Al", 0.3379, 0.5333, 0.2535], ["Al", 0.752, 0.2955, 0.1964], ["Al", 0.0557, 0.2155, 0.51], ["N", 0.2196, 0.9586, 0.4374], ["Al", 0.4689, 0.357, 0.3044], ["Al", 0.4947, 0.8903, 0.3404], ["Al", 0.8389, 0.9022, 0.9498], ["O", 0.3208, 0.9855, 0.1261], ["Al", 0.1972, 0.2727, 0.2], ["O", 0.2557, 0.1947, 0.0674], ["O", 0.8433, 0.6599, 0.6819], ["N", 0.2048, 0.9764, 0.7181], ["Al", 0.1722, 0.0631, 0.0911], ["N", 0.3805, 0.0856, 0.8845], ["N", 0.8165, 0.2997, 0.4801], ["Al", 0.4047, 0.2022, 0.0069], ["O", 0.397, 0.0726, 0.6049], ["N", 0.3556, 0.8168, 0.9731], ["Al", 0.8469, 0.3166, 0.6422], ["Al", 0.8135, 0.4184, 0.9201], ["N", 0.1572, 0.7915, 0.1242], ["Al", 0.4852, 0.7554, 0.5842], ["Al", 0.2407, 0.3228, 0.4444], ["N", 0.3288, 0.373, 0.2092], ["N", 0.808, 0.5675, 0.0076], ["N", 0.218, 0.4536, 0.9051], ["Al", 0.0796, 0.4325, 0.9922], ["N", 0.9768, 0.5421, 0.48], ["N", 0.208, 0.4756, 0.4887], ["N", 0.5824, 0.8143, 0.4588], ["N", 0.5801, 0.7182, 0.0893], ["Al", 0.6533, 0.3098, 0.7632], ["Al", 0.26, 0.7984, 0.4271], ["N", 0.7207, 0.6576, 0.2599], ["O", 0.0079, 0.0827, 0.0864], ["N", 0.3988, 0.2993, 0.4515], ["N", 0.6115, 0.2646, 0.2917], ["O", 0.1805, 0.0959, 0.2505], ["Al", 0.4653, 0.1136, 0.7445], ["Al", 0.5849, 0.5952, 0.2019], ["N", 0.4217, 0.3532, 0.958], ["N", 0.8062, 0.8979, 0.1171], ["Al", 0.6398, 0.872, 0.1159], ["Al", 0.8665, 0.0951, 0.8146], ["Al", 0.0722, 0.456, 0.5835], ["Al", 0.4483, 0.6835, 0.0007], ["N", 0.9202, 0.9439, 0.7968], ["O", 0.5827, 0.3969, 0.5287], ["Al", 0.5881, 0.8739, 0.8249], ["Al", 0.7226, 0.705, 0.4144], ["Al", 0.8248, 0.7824, 0.2334], ["O", 0.2046, 0.191, 0.5408], ["N", 0.6021, 0.0264, 0.7617], ["N", 0.5737, 0.9293, 0.9801], ["Al", 0.3094, 0.8316, 0.8049], ["N", 0.622, 0.9535, 0.2593], ["Al", 0.6971, 0.9254, 0.406], ["N", 0.331, 0.7135, 0.5419], ["Al", 0.0927, 0.0239, 0.3634], ["Al", 0.4201, 0.9693, 0.9942], ["N", 0.4425, 0.0609, 0.3446], ["Al", 0.6866, 0.0865, 0.6339], ["Al", 0.2252, 0.083, 0.8383], ["O", 0.668, 0.3485, 0.9125], ["N", 0.0982, 0.2933, 0.3594], ["Al", 0.9393, 0.6663, 0.0282], ["N", 0.1589, 0.769, 0.8264], ["N", 0.7332, 0.7937, 0.8597], ["Al", 0.2681, 0.577, 0.6033], ["O", 0.7863, 0.0634, 0.9466], ["Al", 0.4501, 0.1461, 0.4777], ["N", 0.7326, 0.5602, 0.4778], ["Al", 0.3113, 0.8242, 0.1347], ["Al", 0.1198, 0.837, 0.9696], ["N", 0.0131, 0.3145, 0.6376], ["N", 0.7692, 0.023, 0.5091], ["N", 0.9782, 0.8226, 0.61], ["O", 0.5962, 0.1649, 0.5285], ["O", 0.0071, 0.933, 0.2679], ["O", 0.2109, 0.2403, 0.8009], ["Al", 0.656, 0.2848, 0.4503]]}, "structure_after_r2scan": {"lattice_angstrom": [[11.602, -0.036, -0.172], [-0.036, 11.35, 0.108], [-0.172, 0.108, 11.261]], "sites_fractional": [["Al", 0.847, 0.1446, 0.4213], ["Al", 0.8292, 0.5588, 0.1827], ["Al", 0.1812, 0.6342, 0.1079], ["N", 0.826, 0.8286, 0.3946], ["Al", 0.85, 0.8059, 0.7391], ["Al", 0.981, 0.6606, 0.5997], ["Al", 0.3067, 0.0014, 0.2944], ["Al", 0.6788, 0.6644, 0.9588], ["O", 0.8278, 0.3007, 0.0465], ["N", 0.0596, 0.3224, 0.1141], ["Al", 0.0703, 0.8868, 0.7299], ["Al", 0.3207, 0.4405, 0.0434], ["Al", 0.1091, 0.5697, 0.386], ["N", 0.3413, 0.5975, 0.0959], ["N", 0.7685, 0.4278, 0.7315], ["Al", 0.8437, 0.4619, 0.4206], ["Al", 0.059, 0.7851, 0.246], ["N", 0.5403, 0.5817, 0.9051], ["Al", 0.6326, 0.0716, 0.9469], ["Al", 0.8975, 0.0231, 0.1797], ["N", 0.8555, 0.1675, 0.2554], ["O", 0.9632, 0.8076, 0.9691], ["N", 0.8507, 0.4187, 0.2612], ["N", 0.369, 0.4798, 0.6971], ["O", 0.6183, 0.4528, 0.1245], ["Al", 0.4799, 0.5997, 0.7542], ["Al", 0.4504, 0.3616, 0.6061], ["N", 0.4574, 0.7853, 0.7495], ["O", 0.9877, 0.1781, 0.872], ["N", 0.7747, 0.1918, 0.7209], ["Al", 0.1408, 0.6042, 0.8425], ["Al", 0.3214, 0.372, 0.82], ["N", 0.5021, 0.2695, 0.7288], ["Al", 0.5718, 0.5381, 0.4754], ["O", 0.1843, 0.5612, 0.2511], ["N", 0.9476, 0.6796, 0.1947], ["N", 0.5706, 0.613, 0.6251], ["Al", 0.5571, 0.1094, 0.2316], ["Al", 0.0596, 0.2935, 0.7939], ["N", 0.1087, 0.5791, 0.6821], ["N", 0.9888, 0.0739, 0.4711], ["N", 0.0724, 0.5936, 0.9958], ["Al", 0.9708, 0.3082, 0.2538], ["Al", 0.2485, 0.0393, 0.5756], ["O", 0.1254, 0.7302, 0.3815], ["Al", 0.9588, 0.2223, 0.0238], ["Al", 0.9069, 0.9264, 0.5063], ["O", 0.972, 0.3936, 0.8841], ["O", 0.1559, 0.9949, 0.9497], ["Al", 0.5585, 0.4308, 0.978], ["Al", 0.7271, 0.5624, 0.648], ["N", 0.5303, 0.1312, 0.0681], ["N", 0.4902, 0.5273, 0.3253], ["N", 0.3554, 0.8302, 0.291], ["Al", 0.3405, 0.5351, 0.2536], ["Al", 0.7451, 0.3057, 0.1912], ["Al", 0.0563, 0.2146, 0.512], ["N", 0.2212, 0.9593, 0.4348], ["Al", 0.4652, 0.354, 0.3077], ["Al", 0.4947, 0.8921, 0.3407], ["Al", 0.8364, 0.9011, 0.9499], ["O", 0.3173, 0.9907, 0.1249], ["Al", 0.195, 0.2721, 0.1995], ["O", 0.2533, 0.2002, 0.0626], ["O", 0.8457, 0.6599, 0.6819], ["N", 0.2053, 0.9752, 0.7168], ["Al", 0.1707, 0.0677, 0.087], ["N", 0.379, 0.0858, 0.8812], ["N", 0.8126, 0.2995, 0.4802], ["Al", 0.4007, 0.2026, 0.0027], ["O", 0.397, 0.0692, 0.6043], ["N", 0.3618, 0.8219, 0.9768], ["Al", 0.8469, 0.3159, 0.6434], ["Al", 0.8126, 0.4201, 0.9165], ["N", 0.1587, 0.7943, 0.1226], ["Al", 0.4856, 0.7521, 0.5835], ["Al", 0.238, 0.3221, 0.4469], ["N", 0.3265, 0.3733, 0.2106], ["N", 0.8106, 0.5695, 0.0067], ["N", 0.2134, 0.4556, 0.9081], ["Al", 0.0775, 0.4345, 0.9941], ["N", 0.9756, 0.5441, 0.4761], ["N", 0.2035, 0.4741, 0.4896], ["N", 0.5841, 0.8124, 0.4603], ["N", 0.5845, 0.7142, 0.0916], ["Al", 0.6562, 0.307, 0.7636], ["Al", 0.2619, 0.7982, 0.4257], ["N", 0.7284, 0.6537, 0.2614], ["O", 0.0066, 0.0837, 0.0873], ["N", 0.3943, 0.2969, 0.4533], ["N", 0.6084, 0.2641, 0.2899], ["O", 0.1808, 0.1004, 0.2487], ["Al", 0.4666, 0.1126, 0.7445], ["Al", 0.5932, 0.5885, 0.2035], ["N", 0.419, 0.3564, 0.9578], ["N", 0.8062, 0.8954, 0.119], ["Al", 0.6424, 0.8696, 0.1184], ["Al", 0.8678, 0.095, 0.8156], ["Al", 0.0706, 0.4562, 0.5823], ["Al", 0.4507, 0.6855, 0.0039], ["N", 0.919, 0.9451, 0.7936], ["O", 0.5805, 0.392, 0.5277], ["Al", 0.5874, 0.8709, 0.8239], ["Al", 0.7229, 0.704, 0.4156], ["Al", 0.8307, 0.7802, 0.2378], ["O", 0.2033, 0.1905, 0.5457], ["N", 0.6023, 0.0267, 0.7641], ["N", 0.5768, 0.9253, 0.9789], ["Al", 0.3104, 0.8343, 0.809], ["N", 0.6199, 0.9535, 0.2584], ["Al", 0.697, 0.9252, 0.4071], ["N", 0.3344, 0.709, 0.5393], ["Al", 0.093, 0.0272, 0.3631], ["Al", 0.4293, 0.976, 0.9994], ["N", 0.4434, 0.0609, 0.3425], ["Al", 0.6865, 0.0845, 0.6348], ["Al", 0.2261, 0.0843, 0.8346], ["O", 0.6658, 0.3512, 0.9124], ["N", 0.0962, 0.2906, 0.3606], ["Al", 0.9414, 0.6664, 0.0283], ["N", 0.1602, 0.7706, 0.8301], ["N", 0.7332, 0.7929, 0.8564], ["Al", 0.2662, 0.576, 0.603], ["O", 0.7869, 0.0616, 0.9465], ["Al", 0.4503, 0.144, 0.4775], ["N", 0.7317, 0.5574, 0.4815], ["Al", 0.3108, 0.83, 0.1327], ["Al", 0.1144, 0.8413, 0.9681], ["N", 0.0108, 0.3134, 0.6371], ["N", 0.7712, 0.0222, 0.5127], ["N", 0.9789, 0.8221, 0.6106], ["O", 0.596, 0.1595, 0.5251], ["O", 0.0079, 0.9325, 0.2689], ["O", 0.2075, 0.2436, 0.8013], ["Al", 0.655, 0.2827, 0.4501]]}, "run_times": ["r²SCAN and HSE06 on the channel's crystal in our DFT code (4 atoms): 11 s on 16 vCPUs (Intel Xeon).", "melt and quench of the insulator on the channel with PET-MAD, 10 runs (322 atoms): 879 to 2,201 s each on 16 vCPUs (AMD EPYC, Intel Xeon).", "r²SCAN relaxation of the stack in our DFT code, 10 runs (412 atoms): 277 to 486 s each on 16 vCPUs (AMD EPYC, Intel Xeon).", "melt, quench and vibrations of the glass with PET-MAD, on its energy's gradient, 6 runs (135 atoms): 4,483 to 4,625 s each on 4 vCPUs (AMD EPYC).", "r²SCAN relaxation of the glass in our DFT code, 6 runs (135 atoms): 66 to 176 s each on 16 vCPUs (AMD EPYC).", "levels of the glass in our DFT code, once with HSE06 and twice with dielectric-dependent PBE0, 6 runs (135 atoms): 134 to 224 s each on 16 vCPUs (AMD EPYC, Intel Xeon)."]}